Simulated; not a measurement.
{"formula": "HgCoPu2O8", "space_group": "Cmmm", "property": "electric field gradients and quadrupole couplings", "method": {"name": "r²SCAN+U (U = 2.3 eV on Co and 1 eV on Pu)", "program": "dft", "known_error": "These runs use the DFT code's usual PAW data, as the ground state did."}, "notes": ["The gradients are for atoms at rest. Vzz is the tensor's principal value of largest size. A coupling is the size of eQVzz/h, for the isotope's tabulated quadrupole moment Q (Stone, IAEA, INDC(NDS)-0833, 2021). A site's number counts its element's sites in the structure's order.", "Spin–orbit coupling is left out, which can move the gradients at and beside Hg and Pu. In our tests it moved some heavy elements' by next to nothing, and Bi's in Bi₂Se₃ by over half.", "We haven't compared a gradient at Hg with measurement, so the known error doesn't cover it.", "The gradients are those of the magnetic state, whose order, uneven filling of the orbitals or slight distortion can give a site a gradient or an asymmetry that the structure's symmetry forbids. Where it makes a site's atoms differ, the largest is given. An NQR line leaves out the hyperfine field of that order, which would split it.", "The remaining notes are on the crystal's structure and ground state.", "In our tests on oxides, the gap in r²SCAN with a U missed measured ones by 0.5 eV on average, and was about as often too wide as too narrow.", "r²SCAN+U can choose the wrong magnetic order, or give one to a crystal that really has none."], "caution": "Some of these results are doubtful; see the notes after them.", "values": {"sites": {"Hg": {"Vzz_1e21_V_per_m2": -51.8, "asymmetry": 0.09, "Vzz_axis": "along a (towards a neighbouring O)", "isotope": "201Hg", "quadrupole_coupling_size_MHz": 485, "highest_NQR_line_MHz": 243}, "Co": {"Vzz_1e21_V_per_m2": 9.54, "asymmetry": 0.4, "isotope": "59Co", "quadrupole_coupling_size_MHz": 96.9, "highest_NQR_line_MHz": 20.4}, "Pu": {"Vzz_1e21_V_per_m2": null}, "O1": {"Vzz_1e21_V_per_m2": 8.55, "asymmetry": 0.85, "isotope": "17O", "quadrupole_coupling_size_MHz": 5.29, "highest_NQR_line_MHz": 1.44}, "O2": {"Vzz_1e21_V_per_m2": -5.51, "asymmetry": 0.49, "isotope": "17O", "quadrupole_coupling_size_MHz": 3.41, "highest_NQR_line_MHz": 0.981}, "O3": {"Vzz_1e21_V_per_m2": 5.45, "asymmetry": 0.23, "isotope": "17O", "quadrupole_coupling_size_MHz": 3.37, "highest_NQR_line_MHz": 1.0}}}, "structure": {"cell": {"a": 6.569, "b": 6.78, "c": 7.249}, "sites": [["Hg", "2a", 0, 0, 0], ["Co", "2d", 0, 0, 0.5], ["Pu", "4l", 0, 0.5, 0.2607], ["O", "4g", 0.3099, 0, 0], ["O", "4h", 0.2955, 0, 0.5], ["O", "8n", 0, 0.2273, 0.2761]], "relaxed_in": "r²SCAN+U (U = 2.3 eV on Co and 1 eV on Pu)", "starting_structure": "a calculated one from the Alexandria database"}, "ground_state": {"method": "r²SCAN+U", "program": "dft", "energy_above_hull_meV_per_atom": 157, "magnetic_order": "antiferromagnetic", "kind_of_order_is_decided_in_this_method": false}, "notes_on_the_results": {"notes": ["In 10²¹ V/m², Vzz comes out as −101 (asymmetry 0.52) at Pu. That isn't given as a value, since the f shell may be partly filled, and this calculation can't be relied on for which of its orbitals are filled.", "Where the asymmetry is near 1, Vzz's sign and axis say little.", "The remaining notes are on the crystal's structure and ground state.", "The ground state's moments on plutonium are the spins alone, without the orbital moments that spin–orbit coupling brings. The real moments on plutonium, and their order, may be quite different, or they may vanish.", "An order of the f orbitals strains the crystal by up to 0.9% and shifts atoms by up to 0.08 Å, which is averaged out in the structure that is given.", "The electrons with a U may settle in several states, and this is the lowest that a search found in this cell."]}, "run_times": {"this_property": ["r²SCAN+U single point with electric field gradients (24 atoms, 128 k-points, spin-polarised): 35 s on 16 vCPUs (Intel Xeon)."]}}